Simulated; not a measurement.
{"formula": "SrLaAsS", "space_group": "R3m", "property": "refractive index and optical absorption", "method": {"name": "r²SCAN+rVV10 by independent particles, moved to HSE06's gap, without excitons, local fields, phonons or spin–orbit coupling", "program": "dft", "known_error": "In our tests on 54 crystals with direct gaps over 1.2 eV, it missed the refractive index measured below the gap by 3% on average, while Abbe numbers were about a quarter too high, and absorption near the edge was often only half the measured."}, "notes": ["r²SCAN+rVV10 misplaces the f levels of La, so the transitions from or to them are unreliable.", "The onsets share the error of HSE06's gap. In our tests on 150 semiconductors to which it gave 1 to 4 eV, HSE06 missed the measured gap by 0.3 eV on average, and was up to about 1 eV too narrow in ionic ones.", "Coordinates of k are in the reciprocal axes of the conventional cell."], "caution": "Some of these results are doubtful; see the notes after them.", "structure": {"cell": {"a": 4.339, "c": 21.114}, "sites": [["Sr", "3a", 0, 0, 0], ["La", "3a", 0, 0, 0.4989], ["As", "3a", 0, 0, 0.7552], ["S", "3a", 0, 0, 0.2475]], "relaxed_in": "r²SCAN+rVV10", "starting_structure": "a calculated one from the Alexandria database"}, "values": {"refractive_index_at_long_wavelengths": 2.76, "electronic_permittivity": 7.63, "refractive_index_at_589_nm": 3.21, "refractive_index_at_589_nm_by_polarisation": {"across c": 3.19, "along c": 3.26}, "birefringence_at_long_wavelengths": 0.114, "birefringence_at_589_nm": 0.067, "abbe_number": null, "onset_of_direct_absorption_at_1_per_μm_eV": 1.59, "onset_above_band_gap_eV": 0.33, "onset_of_direct_absorption_at_10_per_μm_eV": 1.95, "direct_absorption_at_589_nm_per_μm": 14, "efficiency_of_an_ideal_solar_cell_0.5_μm_thick_by_direct_absorption_percent": 22.5}, "ground_state": {"method": "r²SCAN+rVV10", "program": "dft", "energy_above_hull_meV_per_atom": 75, "magnetic_order": "none"}, "notes_on_the_results": {"notes": ["Every transition is moved up by 0.35 eV, which makes the least direct gap 1.59 eV, as in HSE06. The band gap in HSE06 is 1.26 eV, and without phonons nothing is absorbed between the two.", "The transition across r²SCAN+rVV10's least direct gap, at the zone-boundary point k = (0, 0.5, 1), is weak: its Kane energy 2|p|²/m is 0.96 eV, as a mean over polarisations (1.4 across c and 0.00 along c). The first transition at that point whose mean Kane energy is 1 eV or more lies 0.31 eV higher.", "Some polarisation reaches 1 per μm at 1.59 eV, and at 1.86 eV all of them do, a spread of 0.27 eV. By axis, it is first reached at 1.59 eV across c and 1.86 eV along c.", "Up to 9 eV, the mean ε₂, smoothed by 0.1 eV, has peaks of 6.5 at 3.0 eV, 7.2 at 4.1 eV, 8.8 at 5.7 eV and 7.1 at 7.1 eV.", "Light of 589 nm lies above the direct gap, so the index there is the real part of a complex one, which we haven't tested and which can change fast with the wavelength. The mean index doesn't rise from 656 nm to 486, where it is 3.32 and 3.04, so it has no Abbe number.", "Sunlight (AM1.5G) offers 37.0 mA/cm² above the band gap of 1.26 eV, of which a film 500 nm thick on a mirror, with no reflection at its front, absorbs 25.5 by direct transitions. With only the radiative loss of a perfect absorber with that gap, a film's efficiency would be 22.5%. With so indirect a gap a real film also absorbs with a phonon's help, as silicon does, and could be far more efficient.", "Spin–orbit coupling, which is left out, narrows the band gap by 0.07 eV, and may move the onsets by as much.", "The remaining notes are on the crystal's structure and ground state.", "At its size, the gap in r²SCAN+rVV10 is typically 20 to 40% too narrow, by our tests, and can be under half the real one."]}, "run_times": {"this_property": ["HSE06 single point with band energies (4 atoms, 196 k-points, bands at 2 k-points): 23 s on 16 vCPUs (AMD EPYC).", "r²SCAN+rVV10 single point with independent-particle optics (4 atoms, 256 k-points, 60 bands, k·p interpolation between the k-points): 34 s on 4 vCPUs (AMD EPYC).", "r²SCAN+rVV10 single point with independent-particle optics (4 atoms, 256 k-points, 1 k-point for the optics, 25 empty bands): 19 s on 4 vCPUs (AMD EPYC).", "Together these used 9.7 vCPU-minutes."]}}